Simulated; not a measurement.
{"formula": "Sc3MnRh4", "space_group": "P4/mmm", "property": "Bader charges", "method": {"name": "r²SCAN, with Bader's analysis of the density", "program": "our DFT code", "known_error": "In our tests on over 100 crystals, our DFT code's and VASP's mean charges of an element differed by 0.01 e in the median, and by about 0.3 e at most, in perchlorates, where our DFT code's match a calculation with all the electrons."}, "notes": ["Sites are numbered by element in the order of the structure's list, and are given only where an element's atoms differ by 0.05 e or more.", "A Bader charge is not an oxidation state: in a salt it's usually smaller, and in an alloy it also counts how the atoms share the space.", "Our own script averages the atoms' charges, and gives any maximum of the density on a bond between two like atoms of a non-metal or metalloid to those atoms.", "Electrons between the atoms, as in an electride, count as an atom's unless the density has a maximum there.", "The remaining notes are on the crystal's structure and ground state.", "r²SCAN can give a metal moments that are too large, or that the real one lacks, and can choose the wrong order."], "structure": {"cell": {"a": 3.183, "c": 12.568}, "sites": [["Sc", "1a", 0, 0, 0], ["Sc", "2g", 0, 0, 0.2589], ["Mn", "1b", 0, 0, 0.5], ["Rh", "2h", 0.5, 0.5, 0.1275], ["Rh", "2h", 0.5, 0.5, 0.3814]], "relaxed_in": "r²SCAN", "starting_structure": "a calculated one from the Alexandria database"}, "values": {"mean_charges_e": {"Sc": 1.57, "Mn": 0.76, "Rh": -1.36}, "charges_of_unlike_sites_e": {"Rh1": -1.53, "Rh2": -1.2}, "mean_basin_volumes_Å3": {"Sc": 9.9, "Mn": 11.5, "Rh": 21.5}}, "ground_state": {"method": "r²SCAN", "program": "our DFT code", "energy_above_hull_meV_per_atom": 26, "magnetic_order": "ferromagnetic"}, "notes_on_the_results": {"notes": ["The remaining notes are on the crystal's structure and ground state.", "Another structure of this formula, one built by analogy with a form of Sc₃Rh₄Ga, in space group R-3m, lies 23 meV per atom below the crystal."]}, "run_times": {"this_property": ["Our DFT code, r²SCAN single point with Bader charges (8 atoms, 968 k-points, spin-polarised): 20 s on 16 vCPUs (AMD EPYC)."]}}